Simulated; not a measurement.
{"what": "The passage of one Na atom through graphene with a six-atom hole (one ring) whose 6 rim atoms are replaced by O.", "series": ["Metals through graphene with a six-atom hole (one ring) whose 6 rim atoms are replaced by O (the metal changes)", "Na through openings in graphene (the opening changes)"], "method": "Plane-wave PAW DFT in our DFT code, with a smooth cutoff about 540 eV, Gaussian smearing of 0.05 eV, a dipole correction and a search for lower electronic states at each minimum and top. Structures, and every value that names no other method, are from r²SCAN+rVV10 on a shifted 2×2 k-mesh, at its own lattice constant. The values of HSE06+rVV10, rev-vdW-DF2, RPBE are single points at those structures, and not their own minima or saddles. HSE06's rVV10 has our DFT code's own fitted damping. RPBE has no dispersion. Each value under energies includes the change that r²SCAN+rVV10 gave on a shifted 4×4 k-mesh. The periodic cell is neutral, with one guest, and the sheet free-standing, with no substrate, metal film or field. Energies are static, with no zero-point or thermal terms, and with collinear spin and no spin–orbit coupling.", "search": "The learned potential PET-MAD-S 1.6 proposed the structures: it dropped the atom on up to ten spots of each face (or of one, where they're alike) and put it at 16 random places in the sheet, all within 3.4 Å of the defect's middle. The minima and tops given here were then relaxed in r²SCAN+rVV10, with every atom free and the cell fixed, the tops by a climbing elastic band. The atom was also dropped into the widest channel in r²SCAN+rVV10 itself. The path is the lowest over all those hops, which may be joined through copies by symmetry. Hops that looked far lower than the highest weren't climbed. No path was tried on which the atom stays behind in place of one of the sheet's, so a lower route may exist.", "lab_check": "The barriers are unchecked, as we found no measured one for a metal's passage through a known opening. Against related measurements, mostly on supported sheets or bulk crystals, r²SCAN+rVV10 missed two of our marks. Taking a top under the free atom's energy plus 0.3 eV as passable, it gave 4 of 5 reported outcomes (3 of them inferred with DFT's help), but not the only one that was blocked, Au at bilayer silica. For K on graphene it gave a binding 46% (0.46 eV) stronger, and a height just over 7% lower, than those on graphite, against marks of 25% and 7%. It met our marks on 6 bond lengths in graphene's holes (1.2% off on average; 4 are EXAFS fits of N-doped carbon powders) and on adatoms' sites and magnetism (5 of 6 right, but not Co's site).", "known_errors": "The search can miss a lower path or minimum. A second one, with other random starts and twice the effort, moved 5 of 58 random cases' barriers by over 0.1 eV: one down by 0.4 eV (53%), and four up by 8 to 14%. Another learned potential led DFT to a barrier over 0.1 eV lower in 2 of 27 (by 4 to 5%), and to such a deeper minimum in 1 of 28 (by 7% of its binding). Cells about twice as large moved 10 barriers by 0.05 eV on average (1.5% of their mean, but 45% of the smallest), and their binding energies by up to 7%, though the cases that depend most on the k-mesh weren't among them. In 4 cases VASP, on the same structures, differed by up to 0.02 eV in the barrier (at most 8%) and up to 0.13 eV in the binding energy (29% of that one).", "definitions": "A minimum counts if the guest has pulled none of the sheet's atoms from its place and lies within 4.2 Å of the defect's axis, or else only where no other was found. A landing is the lowest such one that an atom dropped from that side relaxed into, which can lie within the sheet, or at which the proposed paths stopped at over 0.5 Å from the middle on that side, if the way from there has the same top. A barrier is the path's top over that landing, so it leaves out the energy to get away again afterwards. The binding energy is the free atom's and the empty sheet's, less that of the deepest minimum that counts, which needn't lie on the path. A height is over the sheet's middle plane, as that lies about the atom. The solid metal is bcc Na.", "empty_sheet": {"cell": "C60O6", "unstrained_lattice_constant_A": 2.455, "faces_are_alike": true, "widest_straight_channel_radius_to_the_nuclei_A": 2.83, "buckling_A": 0.0, "cell_moment_muB": {"r²SCAN+rVV10": 0.0, "HSE06+rVV10": 0.0, "rev-vdW-DF2": 0.0, "RPBE": 0.0}, "work_function_of_the_upper_face_eV": 4.06, "about": "This is the lowest form that was found from starts near the plain cut. One whose atoms have hopped to other sites could be lower.", "largest_move_as_the_opening_relaxed_A": 0.04}, "free_atom_moment_muB": {"r²SCAN+rVV10": 1.0, "HSE06+rVV10": 1.0, "rev-vdW-DF2": 1.0, "RPBE": 1.0}, "outcome": "From above the atom relaxes as far as it does from below, so no barrier was found on the way in. What holds it back is the depth of its minimum. In r²SCAN+rVV10 the opening holds the atom 1.0 eV more tightly than the perfect sheet does, so getting away costs more than passing.", "energies": {"barrier_from_above_eV": {"r²SCAN+rVV10": 0.0}, "binding_energy_eV": {"r²SCAN+rVV10": 1.88, "HSE06+rVV10": 1.69, "rev-vdW-DF2": 1.73, "RPBE": 1.45}, "deepest_minimum_over_the_solid_metal_eV": {"r²SCAN+rVV10": -0.75}, "deepest_minimum_over_an_adatom_on_the_perfect_sheet_eV": {"r²SCAN+rVV10": -0.96, "HSE06+rVV10": -0.9, "rev-vdW-DF2": -1.02, "RPBE": -1.01}}, "agreement": {"binding_energy": "The 4 functionals span 0.43 eV (23% of r²SCAN+rVV10's value), and agree on the sign."}, "landing_from_above": {"height_A": -0.0, "nearest_neighbours_A": {"O": [2.63, 2.65, 2.79, 2.83]}, "guest_hirshfeld_moment_muB": 0.0, "guest_bader_charge_e": 0.95, "largest_move_of_a_sheet_atom_A": 0.02, "cell_moment_muB": {"r²SCAN+rVV10": 0.65, "HSE06+rVV10": 0.99, "rev-vdW-DF2": 0.0, "RPBE": 0.0}, "about_the_moments": "On the finer k-mesh r²SCAN+rVV10 gives the cell 0.0 μB, so these moments, and the splitting of any levels, come partly from the coarser one.", "work_function_of_the_upper_face_eV": 3.06}, "structures": {"about": "Cartesian positions in Å, from r²SCAN+rVV10, of the guest and of 24 of the sheet's atoms about its way.", "cell": [[14.728, 0.0, 0.0], [-7.364, 12.755, 0.0], [0.0, 0.0, 14.0]], "empty": ["C -1.21 3.51 0.00", "O 0.00 2.83 0.00", "C -1.23 4.93 0.00", "C 2.43 -2.80 0.00", "O 2.45 -1.41 0.00", "O 2.45 1.41 0.00", "C 3.64 0.70 0.00", "C 1.21 3.51 0.00", "C 2.43 2.80 0.00", "C 1.23 4.93 0.00", "C 3.64 -0.70 0.00", "C 4.89 -1.40 0.00", "C 4.89 1.40 0.00", "C 3.66 3.53 0.00", "C -3.64 0.70 0.00", "C -2.43 -2.80 0.00", "C -1.21 -3.51 0.00", "C -3.64 -0.70 0.00", "O -2.45 -1.41 0.00", "O -2.45 1.41 0.00", "C -3.66 3.53 0.00", "C -2.43 2.80 0.00", "O 0.00 -2.83 0.00", "C 1.21 -3.51 0.00"], "landing_from_above": ["Na 0.07 0.17 0.00", "C -1.22 3.51 0.00", "O 0.00 2.80 0.00", "C -1.23 4.94 0.00", "C 2.43 -2.81 0.00", "O 2.43 -1.40 0.00", "O 2.43 1.40 0.00", "C 3.65 0.70 0.00", "C 1.22 3.51 0.00", "C 2.43 2.81 0.00", "C 1.23 4.94 0.00", "C 3.65 -0.70 0.00", "C 4.89 -1.41 0.00", "C 4.89 1.41 0.00", "C 3.66 3.53 0.00", "C -3.65 0.70 0.00", "C -2.43 -2.81 0.00", "C -1.22 -3.51 0.00", "C -3.65 -0.70 0.00", "O -2.43 -1.40 0.00", "O -2.43 1.40 0.00", "C -3.66 3.53 0.00", "C -2.43 2.81 0.00", "O 0.00 -2.81 0.00", "C 1.22 -3.51 0.00"]}, "run_times": ["relaxation with r²SCAN+rVV10 in our DFT code (2 atoms): 4 s on 8 vCPUs (AMD EPYC).", "starting structures, relaxed by the learned potential PET-MAD-S 1.6 (66 atoms): 47 s on 4 vCPUs (AMD EPYC).", "r²SCAN+rVV10 relaxations in our DFT code, with searches for lower electronic states, 9 runs (66 to 67 atoms): 65 to 335 s each on 16 vCPUs (AMD EPYC).", "a search for resting places and paths, by the learned potential PET-MAD-S 1.6 (67 atoms): 90 s on 8 vCPUs (Intel Xeon).", "single points in our DFT code, with searches for lower electronic states, by r²SCAN+rVV10, rev-vdW-DF2, RPBE, 3 runs (1 to 67 atoms): 58 to 317 s each on 16 vCPUs (AMD EPYC).", "HSE06+rVV10 single point in our DFT code, started from r²SCAN+rVV10's, with searches for lower electronic states, 3 runs (1 to 67 atoms): 13 to 27 s each on one H200.", "r²SCAN+rVV10 relaxation of the solid metal in our DFT code (1 atoms): 17 s on 8 vCPUs (AMD EPYC)."]}